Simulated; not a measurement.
{"material": "amorphous SiO₂/largely crystalline HfO₂ with an oxide layer of 75% Lu and 25% Pm", "family": "dipole layers between amorphous silica and largely crystalline hafnia", "design": {"dopant": "Pm", "codopant": "Lu", "share": 75}, "added_cations_1e14_per_cm2": {"Lu": 5.44, "Pm": 1.81}, "method": "Learned potentials made this structure. NEP89 quenched the two films, and PET-MAD relaxed them, and then, with every mass set to 25 u, melted the middle of the stack at 5000 K, held it at 3200 K for 4.5 ps, cooled it to 1400 K in 9 ps and then to 100 K, and relaxed it. r²SCAN in our DFT code at 500 eV (PAW, Γ point, dipole correction) then relaxed it for up to 12 steps, towards 0.12 eV/Å. Atoms tagged 0 stayed where the potentials put them, and those tagged 2 moved as one body. The undoped stacks' and crystalline oxides' values were calculated beforehand in our DFT code, with the same PAW files. A threshold shift is the vacuum step of a blank, which is the same stack with a layer of HfO₂, less this stack's. The learned potential is poor for open 4f shells, so it melted La in place of Pm, and only the DFT relaxation tells the two apart. There Pm is trivalent, with its 4f electrons held in the core, so their levels are left out of the gap.", "check_against_measurements": "This method missed its check: for six elements, differences between mean shifts were 0.32 V off, where 0.25 was allowed and predicting no change gives 0.44. That supports a large change's direction, and not its size. The other quantities are unchecked. No measured shift was compared for Lu. No measured shift was compared for Pm.", "limits": "There is no silicon channel, gate metal or fixed charge, and the layer was put at the interface by hand. The potentials have no explicit long-range electrostatics. PET-MAD's energies favour large dipoles more than r²SCAN's do, so it probably exaggerates differences between layers. The slab's free faces can set its gap. The melt's height is fixed by an assumed volume for each oxide, which the added thickness mostly repeats.", "note": "This is one small glass. Its step scatters from glass to glass by 0.6 to 1.2 V, depending on the layer, so only the mean of many is a prediction. A state's shares are as our DFT code divides it among the atoms, and another division would give other shares.", "caution": "Some of these results are doubtful; see the notes after them.", "zero_of_the_shifts": "The blank only adds HfO₂ to HfO₂, which should shift nothing, yet its vacuum step lies 0.26 ± 0.05 V from that of the stack with no layer, for an unknown cause. So the zero of these shifts is unsure by about that much, and those from the blank were mostly more negative than the measured ones.", "threshold_shift_of_all_cells_V": {"mean": -0.288, "standard_error": 0.068, "cells": 128, "mean_from_the_stack_with_no_layer": -0.024}, "r2SCAN": {"vacuum_step_hafnia_less_silica_eV": -0.458, "slab_gap_eV": 4.038, "highest_filled_state_shares": {"O": 0.93, "Si": 0.0, "Hf": 0.05, "Pm": 0.02, "Lu": 0.01}, "lowest_empty_state_shares": {"O": 0.64, "Si": 0.12, "Hf": 0.06, "Pm": 0.07, "Lu": 0.1}, "threshold_shift_V": -0.54, "largest_force_left_eV_per_angstrom": 0.187, "dopants": {"Lu": {"effective_coordination_number": 5.16, "oxygen_bond_angstrom": 2.19, "share_of_its_oxygens_on_Si": 0.64, "share_of_its_oxygens_on_Hf": 0.5}, "Pm": {"effective_coordination_number": 5.6, "oxygen_bond_angstrom": 2.399, "share_of_its_oxygens_on_Si": 0.33, "share_of_its_oxygens_on_Hf": 0.58}}, "Si_O_Si_bridges": 38, "oxygens_on_one_Si": 20, "O_O_bonds": 0}, "structure_from_the_learned_potentials": {"cell_angstrom": [10.5, 10.5, 29.0], "elements": "O O Si Si Si Si O Si O O O Si O O O O O O O O Si Si Si Si O O O O O O O Si O O O O O O Si O Si O O O Si Si Si Si O O Si Si Si O O O Si O O O O O O Si Si Si O O O O O O Hf O O O Hf O Hf O O Hf Hf O Hf O O O O Hf O Hf Hf O O O O O O O O O O O O O O O O Hf O O Hf Hf O Hf O O O O Hf Hf Hf O Hf Hf Hf Hf O O O O O O Hf O O O O Hf Hf O O Hf O Pm Lu Lu O O O Lu O O Lu O Pm O Lu O Lu O O O", "tags": "01000011111001110101001001000010001001101101101111101111101100010011000011211122222122212221112211222121211111121222211212121221121122211211212111111111111111111111", "positions_angstrom": [[1.488, 1.186, 7.012], [3.85, 1.438, 10.104], [5.208, 3.607, 6.357], [2.001, 6.512, 8.578], [0.108, 1.765, 7.707], [2.524, 10.424, 6.787], [8.903, 7.476, 13.076], [7.334, 10.131, 12.615], [4.323, 3.199, 11.966], [2.686, 10.453, 15.748], [6.494, 0.853, 13.2], [10.142, 4.735, 8.007], [2.964, 9.984, 8.305], [8.713, 7.779, 10.402], [2.999, 8.264, 12.304], [6.329, 8.839, 12.879], [0.076, 7.246, 5.213], [8.627, 9.98, 13.617], [6.92, 10.474, 6.225], [3.33, 2.018, 17.644], [5.449, 0.636, 6.559], [6.545, 5.991, 6.498], [4.131, 4.812, 11.705], [3.738, 6.014, 6.222], [5.057, 3.62, 7.973], [6.774, 3.922, 9.982], [7.717, 6.801, 5.742], [5.443, 2.107, 5.88], [2.614, 6.814, 5.389], [1.752, 9.341, 5.855], [2.349, 7.405, 9.897], [5.653, 4.68, 9.036], [9.348, 0.839, 7.198], [1.266, 7.563, 7.581], [4.309, 9.372, 10.232], [9.539, 5.99, 7.186], [3.376, 6.123, 7.806], [10.091, 9.746, 9.632], [9.2, 6.807, 11.582], [9.103, 8.836, 6.328], [3.762, 0.796, 16.655], [0.418, 1.634, 9.311], [10.342, 3.314, 7.227], [10.366, 0.683, 11.807], [8.233, 4.276, 10.578], [9.23, 7.217, 6.142], [3.391, 1.944, 11.578], [5.761, 7.834, 16.042], [4.567, 5.173, 10.156], [9.157, 4.592, 9.276], [0.47, 0.365, 10.355], [4.172, 0.146, 9.184], [2.889, 8.7, 10.769], [9.104, 3.394, 11.552], [0.161, 6.214, 11.606], [2.57, 6.838, 15.234], [9.532, 8.717, 14.068], [7.96, 9.428, 8.422], [1.831, 2.318, 11.668], [7.766, 10.131, 11.034], [6.523, 4.466, 5.931], [3.907, 4.44, 5.794], [3.986, 0.092, 6.039], [8.571, 9.306, 9.895], [1.427, 7.761, 5.965], [8.323, 10.082, 6.996], [7.971, 5.692, 11.528], [2.607, 5.197, 12.077], [5.176, 6.732, 6.031], [1.083, 5.178, 8.618], [6.45, 5.825, 8.149], [5.37, 0.556, 8.178], [3.842, 1.308, 19.618], [5.636, 0.122, 20.126], [7.5, 4.125, 21.965], [7.818, 8.388, 18.871], [0.524, 3.424, 15.481], [9.304, 5.819, 20.016], [7.501, 7.906, 23.344], [0.506, 6.66, 21.762], [4.001, 4.131, 21.974], [5.752, 5.242, 22.248], [3.999, 7.909, 23.349], [5.571, 7.869, 19.92], [5.751, 10.498, 22.256], [0.501, 4.13, 21.974], [9.251, 1.36, 23.736], [7.636, 2.908, 18.043], [2.25, 1.365, 23.744], [4.001, 2.661, 23.368], [5.751, 1.362, 23.734], [7.402, 6.678, 19.708], [4.027, 6.576, 19.533], [0.586, 5.323, 18.133], [2.251, 9.058, 23.78], [2.251, 3.81, 23.787], [5.043, 1.051, 15.694], [7.264, 0.272, 17.991], [9.247, 3.806, 23.786], [0.504, 9.384, 21.964], [3.993, 1.412, 21.781], [9.401, 0.296, 20.057], [2.249, 6.615, 23.727], [2.325, 2.751, 19.894], [7.499, 1.408, 21.779], [7.558, 5.433, 18.136], [0.672, 1.824, 14.318], [2.265, 3.974, 16.225], [2.522, 7.654, 18.725], [1.285, 0.454, 13.145], [5.432, 2.611, 19.428], [3.989, 6.66, 21.763], [5.966, 9.329, 18.556], [0.503, 7.908, 23.349], [5.753, 9.053, 23.776], [2.251, 0.003, 22.262], [7.501, 9.38, 21.958], [9.408, 8.221, 15.557], [4.166, 10.229, 17.897], [3.999, 9.385, 21.964], [8.943, 9.229, 17.282], [0.501, 2.66, 23.368], [0.458, 1.55, 19.713], [9.252, 6.61, 23.716], [0.668, 6.858, 19.44], [9.251, 5.241, 22.248], [2.25, 5.248, 22.253], [2.2, 3.976, 18.326], [5.771, 5.349, 20.064], [5.754, 3.807, 23.786], [4.014, 5.036, 18.076], [2.131, 0.228, 20.098], [5.749, 6.613, 23.714], [0.503, 1.412, 21.781], [7.501, 2.658, 23.364], [2.297, 5.486, 20.094], [0.628, 4.722, 13.984], [9.25, 9.051, 23.774], [5.064, 5.518, 12.823], [5.941, 4.104, 18.224], [9.252, 10.497, 22.257], [10.443, 8.267, 18.276], [7.499, 6.654, 21.76], [9.301, 4.152, 18.301], [6.206, 6.54, 15.19], [4.156, 4.921, 15.304], [7.56, 1.541, 19.662], [4.795, 10.289, 13.971], [6.91, 8.857, 16.48], [3.354, 0.779, 12.759], [9.414, 2.948, 19.909], [6.649, 6.796, 13.169], [0.531, 2.722, 17.926], [9.25, 3.745, 16.231], [1.728, 6.844, 13.315], [1.845, 10.036, 10.781], [7.571, 1.729, 16.026], [9.38, 0.447, 16.509], [2.862, 8.381, 16.656], [4.93, 7.534, 17.443], [0.584, 4.022, 12.02], [5.736, 3.742, 16.291], [4.608, 8.607, 15.215], [0.587, 8.997, 13.625]]}, "structure_after_r2SCAN": {"cell_angstrom": [10.5, 10.5, 29.0], "elements": "O O Si Si Si Si O Si O O O Si O O O O O O O O Si Si Si Si O O O O O O O Si O O O O O O Si O Si O O O Si Si Si Si O O Si Si Si O O O Si O O O O O O Si Si Si O O O O O O Hf O O O Hf O Hf O O Hf Hf O Hf O O O O Hf O Hf Hf O O O O O O O O O O O O O O O O Hf O O Hf Hf O Hf O O O O Hf Hf Hf O Hf Hf Hf Hf O O O O O O Hf O O O O Hf Hf O O Hf O Pm Lu Lu O O O Lu O O Lu O Pm O Lu O Lu O O O", "tags": "01000011111001110101001001000010001001101101101111101111101100010011000011211122222122212221112211222121211111121222211212121221121122211211212111111111111111111111", "positions_angstrom": [[1.488, 1.186, 7.012], [3.938, 1.449, 10.078], [5.208, 3.607, 6.357], [2.001, 6.512, 8.578], [0.108, 1.765, 7.707], [2.524, 10.424, 6.787], [8.837, 7.312, 13.022], [7.375, 10.082, 12.536], [4.26, 3.222, 11.947], [2.516, 10.306, 15.274], [6.524, 0.76, 13.19], [10.142, 4.735, 8.007], [2.964, 9.984, 8.305], [8.505, 7.79, 10.407], [2.974, 8.378, 12.294], [6.363, 8.777, 12.672], [0.076, 7.246, 5.213], [8.664, 9.836, 13.494], [6.92, 10.474, 6.225], [3.127, 1.834, 17.207], [5.449, 0.636, 6.559], [6.545, 5.991, 6.498], [4.036, 4.807, 11.601], [3.738, 6.014, 6.222], [5.057, 3.62, 7.973], [6.741, 3.841, 9.924], [7.717, 6.801, 5.742], [5.443, 2.107, 5.88], [2.614, 6.814, 5.389], [1.752, 9.341, 5.855], [2.387, 7.392, 9.893], [5.653, 4.68, 9.036], [9.348, 0.839, 7.198], [1.266, 7.563, 7.581], [4.358, 9.358, 10.211], [9.539, 5.99, 7.186], [3.376, 6.123, 7.806], [10.1, 9.671, 9.725], [9.102, 6.763, 11.479], [9.103, 8.836, 6.328], [3.609, 0.63, 16.245], [0.331, 1.569, 9.302], [10.342, 3.314, 7.227], [10.56, 0.614, 11.89], [8.184, 4.176, 10.54], [9.23, 7.217, 6.142], [3.294, 2.006, 11.457], [5.641, 7.679, 15.756], [4.57, 5.207, 10.108], [9.176, 4.553, 9.288], [0.506, 0.331, 10.384], [4.172, 0.146, 9.184], [2.911, 8.718, 10.718], [9.01, 3.25, 11.496], [0.08, 6.245, 11.375], [2.525, 6.646, 14.988], [9.46, 8.533, 14.013], [7.96, 9.428, 8.422], [1.833, 2.527, 11.224], [7.786, 10.249, 10.971], [6.523, 4.466, 5.931], [3.907, 4.44, 5.794], [3.986, 0.092, 6.039], [8.553, 9.322, 9.894], [1.427, 7.761, 5.965], [8.323, 10.082, 6.996], [7.914, 5.603, 11.436], [2.511, 5.221, 11.832], [5.176, 6.732, 6.031], [1.083, 5.178, 8.618], [6.45, 5.825, 8.149], [5.37, 0.556, 8.178], [3.657, 1.142, 19.195], [5.445, -0.037, 19.704], [7.331, 3.912, 21.52], [7.626, 8.296, 18.602], [0.367, 3.397, 15.193], [9.134, 5.616, 19.568], [7.332, 7.693, 22.898], [0.336, 6.446, 21.317], [3.832, 3.918, 21.529], [5.582, 5.029, 21.803], [3.83, 7.696, 22.904], [5.396, 7.698, 19.553], [5.582, 10.284, 21.811], [0.332, 3.917, 21.529], [9.081, 1.147, 23.291], [7.483, 2.781, 17.659], [2.08, 1.152, 23.299], [3.831, 2.448, 22.922], [5.582, 1.149, 23.289], [7.236, 6.516, 19.286], [3.884, 6.402, 19.122], [0.424, 5.202, 17.662], [2.082, 8.844, 23.335], [2.081, 3.596, 23.342], [4.907, 0.839, 15.327], [7.04, 0.147, 17.574], [9.078, 3.592, 23.34], [0.334, 9.171, 21.519], [3.824, 1.199, 21.336], [9.24, 0.108, 19.511], [2.08, 6.402, 23.282], [2.15, 2.581, 19.454], [7.33, 1.194, 21.334], [7.377, 5.31, 17.691], [0.65, 1.738, 14.228], [2.186, 3.867, 15.831], [2.361, 7.467, 18.341], [1.337, 0.207, 13.37], [5.244, 2.444, 18.982], [3.82, 6.447, 21.318], [5.783, 9.163, 18.193], [0.333, 7.694, 22.904], [5.584, 8.84, 23.33], [2.082, -0.21, 21.816], [7.332, 9.167, 21.512], [9.31, 8.077, 15.5], [3.955, 10.028, 17.455], [3.83, 9.171, 21.519], [8.794, 9.23, 17.126], [0.331, 2.447, 22.923], [0.294, 1.405, 19.253], [9.083, 6.397, 23.271], [0.504, 6.677, 19.049], [9.082, 5.028, 21.803], [2.081, 5.034, 21.808], [2.055, 3.853, 17.906], [5.614, 5.171, 19.626], [5.585, 3.594, 23.341], [3.891, 4.894, 17.608], [1.965, 0.05, 19.649], [5.58, 6.4, 23.269], [0.333, 1.199, 21.336], [7.331, 2.445, 22.919], [2.148, 5.28, 19.643], [0.534, 4.703, 13.688], [9.08, 8.837, 23.329], [4.898, 5.545, 12.74], [5.792, 3.936, 17.796], [9.083, 10.284, 21.812], [10.282, 8.18, 18.074], [7.33, 6.441, 21.315], [9.126, 4.032, 17.88], [6.082, 6.336, 14.997], [4.058, 4.797, 15.019], [7.392, 1.397, 19.234], [4.714, 10.094, 13.585], [6.801, 8.675, 16.182], [3.2, 0.86, 12.646], [9.28, 2.786, 19.474], [6.578, 6.709, 13.017], [0.381, 2.646, 17.461], [9.016, 3.623, 15.816], [1.644, 6.758, 13.127], [1.915, 10.024, 10.6], [7.36, 1.617, 15.676], [9.23, 0.391, 16.228], [2.742, 8.216, 16.343], [4.759, 7.395, 17.123], [0.503, 4.033, 11.716], [5.608, 3.491, 15.88], [4.522, 8.457, 14.886], [0.532, 8.746, 13.605]]}, "notes_on_the_results": {"known_limit": "Where our DFT code holds a lanthanide's 4f shell in the core, it uses pslibrary's PAW files with an added f projector. That projector was set by agreement with VASP, so a repeat in VASP isn't wholly independent. "}, "run_times": ["melt and quench of 2 cells with the learned potential PET-MAD, 64 runs (164 atoms): 2,552 to 5,030 s each on 4 vCPUs (AMD EPYC, Intel Xeon).", "r²SCAN relaxation in our DFT code, 128 runs (164 atoms): 147 to 1,136 s each on 16 vCPUs (AMD EPYC, Intel Xeon).", "HSE06 single point in our DFT code, 4 runs (164 atoms): 464 to 1,301 s each on 16 vCPUs (AMD EPYC, Intel Xeon)."]}